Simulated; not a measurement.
{"material": "amorphous As₃₀Sb₂₀Se₂₆.₅Te₂₃.₅", "family": "chalcogenide glasses", "design": {"Ge": 0, "As": 30, "Sb": 20, "Si": 0, "Ga": 0, "chalcogens": {"Se": 53, "Te": 47}}, "nominal_atomic_percent": {"As": 30, "Sb": 20, "Se": 26.5, "Te": 23.5}, "method": "One small cell of this glass, which a learned potential quenched from the melt. r²SCAN-D3 in the DFT code relaxed the atoms without spin, in a cell whose volume the potential had set, and HSE06 was run on the result. A gap lies between a cell's highest filled and lowest empty levels at Γ. The gap without tail states leaves about four orbitals per hundred atoms out of each band. The formation energy is from the elements' crystals, with no correction. The quench is many orders of magnitude faster than any real melt's, and the glass has no hydrogen or pores, so a deposited film may be denser or lighter. This composition may crystallise or unmix when it is really melted. In tests r²SCAN-D3 lowered the potential's resting cells by 20 to 75 meV/atom, so the potential's structures are approximate. No glass with Sb and without Ge was compared with measurements. In such selenides this potential has given Sb four Se at 2.72 Å, where measured Ge–Ga–Sb–Se glasses have three at 2.58 Å, so this network may be its artefact.", "check_against_measurements": "None of these values has been checked against measurements.", "atoms_in_the_cell": {"As": 24, "Sb": 16, "Se": 21, "Te": 19}, "shows_crystalline_order": false, "formation_energy_ev_per_atom": -0.007, "r2scan_gap_ev": 0.315, "r2scan_gap_without_tail_states_ev": 1.261, "hse06_gap_ev": 0.509, "hse06_gap_without_tail_states_ev": 1.605, "relaxation": {"converged": true, "steps": 18, "energy_change_ev": -1.954, "largest_force_left_ev_per_angstrom": 0.042}, "structure_from_the_learned_potential": {"cubic_cell_side_angstrom": 13.592, "positions_angstrom": {"As": [[9.492, 12.323, 8.165], [7.355, 3.134, 10.667], [5.39, 11.203, 3.472], [0.5, 0.433, 10.789], [12.09, 3.653, 5.427], [2.171, 1.762, 12.066], [9.365, 3.996, 2.553], [9.222, 10.704, 3.747], [11.582, 2.814, 3.114], [1.951, 12.014, 10.887], [3.886, 7.785, 2.296], [3.629, 13.354, 12.145], [4.34, 6.735, 0.071], [1.812, 9.052, 7.14], [11.596, 12.926, 2.706], [2.358, 11.431, 6.628], [0.941, 11.215, 13.026], [10.032, 12.921, 4.702], [6.097, 6.663, 10.145], [5.245, 4.427, 11.016], [10.745, 5.761, 5.392], [11.621, 10.445, 2.987], [5.176, 9.73, 1.463], [2.707, 12.441, 0.689]], "Sb": [[13.096, 12.704, 7.093], [8.196, 13.013, 1.629], [1.565, 5.096, 2.77], [6.764, 11.817, 10.701], [6.14, 6.721, 3.309], [2.941, 2.39, 5.134], [10.257, 10.691, 12.222], [13.167, 5.197, 8.666], [1.307, 1.159, 1.101], [6.48, 10.191, 7.005], [3.843, 5.983, 7.182], [10.456, 2.272, 13.335], [5.459, 1.127, 8.146], [11.59, 9.063, 8.444], [8.117, 6.705, 13.135], [0.269, 7.491, 13.418]], "Se": [[0.61, 4.757, 5.365], [2.22, 9.169, 12.986], [5.032, 0.91, 5.6], [8.701, 4.608, 4.822], [7.483, 12.619, 6.834], [13.09, 3.878, 1.587], [8.856, 13.342, 10.247], [4.458, 4.518, 4.996], [12.824, 4.077, 11.009], [8.533, 0.925, 3.764], [12.433, 11.413, 9.34], [7.564, 9.763, 9.337], [3.388, 8.108, 5.6], [8.046, 1.309, 13.387], [3.217, 2.413, 2.499], [5.63, 13.12, 2.045], [8.864, 4.918, 11.265], [7.292, 8.667, 1.898], [11.112, 9.507, 0.823], [4.17, 11.468, 8.153], [7.722, 10.782, 12.891]], "Te": [[0.092, 7.718, 9.845], [12.077, 13.501, 13.432], [0.282, 7.654, 2.651], [1.104, 1.143, 8.285], [10.137, 8.015, 11.358], [2.813, 11.428, 3.933], [0.113, 0.176, 3.963], [10.425, 5.729, 8.026], [13.044, 8.99, 5.937], [3.715, 3.378, 9.128], [9.026, 9.007, 5.688], [2.154, 5.3, 13.234], [11.105, 2.23, 10.517], [7.608, 2.967, 8.029], [5.996, 4.916, 1.106], [6.64, 6.386, 7.574], [3.692, 7.607, 9.791], [10.759, 0.89, 7.215], [10.142, 6.287, 1.535]]}}, "structure_relaxed_by_dft": {"cubic_cell_side_angstrom": 13.592, "positions_angstrom": {"As": [[9.238, 12.319, 8.45], [6.819, 3.059, 10.603], [5.782, 11.2, 3.255], [0.395, 0.377, 10.585], [12.055, 3.602, 5.461], [2.018, 1.878, 11.826], [9.294, 4.042, 2.716], [9.211, 10.834, 3.752], [11.515, 2.846, 3.137], [1.967, 12.012, 10.753], [4.002, 7.891, 2.239], [3.621, 13.557, 11.866], [4.404, 6.683, 0.086], [1.888, 9.063, 7.065], [11.573, 12.996, 2.713], [2.578, 11.408, 6.371], [1.05, 11.25, 12.936], [10.19, 12.874, 4.799], [5.661, 6.696, 10.388], [4.921, 4.495, 11.241], [11.104, 5.871, 5.347], [11.517, 10.531, 2.905], [5.572, 9.601, 1.348], [2.867, 12.537, 0.443]], "Sb": [[12.689, 12.942, 7.195], [8.461, 13.372, 1.713], [1.473, 5.265, 2.929], [6.529, 11.351, 10.927], [6.125, 6.642, 3.323], [2.991, 2.179, 5.009], [10.316, 10.567, 12.15], [13.384, 5.525, 9.14], [1.258, 1.0, 1.286], [6.56, 9.911, 6.982], [3.562, 5.725, 7.14], [10.948, 2.225, 13.054], [5.541, 0.527, 7.738], [11.664, 9.136, 8.407], [8.044, 6.436, 12.987], [0.244, 7.611, 13.563]], "Se": [[0.696, 4.446, 5.387], [2.296, 9.179, 13.125], [5.17, 0.731, 5.222], [8.905, 5.008, 4.906], [7.483, 12.534, 6.712], [13.155, 3.891, 1.742], [8.117, 13.345, 10.289], [4.46, 4.375, 5.05], [12.553, 4.869, 11.454], [8.702, 1.017, 4.031], [12.314, 11.649, 9.415], [7.699, 9.629, 9.323], [3.077, 7.683, 5.504], [8.407, 1.708, 13.574], [3.246, 2.346, 2.44], [5.861, 13.187, 1.836], [8.664, 4.488, 11.207], [7.586, 8.371, 1.97], [11.177, 9.465, 0.767], [4.291, 11.362, 7.971], [7.858, 10.714, 13.039]], "Te": [[0.265, 8.207, 10.019], [12.216, 13.334, 13.14], [0.066, 7.728, 2.788], [1.227, 0.98, 8.033], [10.117, 7.857, 11.365], [3.219, 11.172, 3.768], [0.372, 13.395, 3.715], [10.737, 6.011, 7.986], [13.106, 9.064, 5.963], [3.023, 3.3, 9.83], [9.303, 9.234, 5.835], [2.109, 5.434, 13.324], [11.512, 2.707, 10.212], [6.828, 3.19, 7.967], [5.897, 4.772, 1.156], [6.247, 6.451, 7.813], [3.47, 7.939, 9.607], [10.431, 1.036, 7.85], [10.221, 5.882, 1.112]]}}, "run_times": ["a learned potential's quench at 0.5 K/ps in LAMMPS, 4 melts to a run, 4 runs (400 atoms): 5,860 to 7,628 s each on 4 vCPUs (AMD EPYC).", "a learned potential's quench of 6 small cells in LAMMPS (80 atoms): 245 s on 4 vCPUs (AMD EPYC).", "r²SCAN-D3 relaxation, 6 runs (79 to 81 atoms): 194 to 709 s each on 16 vCPUs (AMD EPYC, Intel Xeon).", "r²SCAN-D3 single point, 6 runs (79 to 81 atoms): 14 to 29 s each on 16 vCPUs (AMD EPYC, Intel Xeon).", "HSE06 single point, 6 runs (79 to 81 atoms): 28 to 95 s each on 16 vCPUs (AMD EPYC, Intel Xeon)."]}